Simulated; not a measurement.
{"formula": "Tl4BiCl7", "space_group": "C2/m", "property": "refractive index and optical absorption", "method": {"name": "r²SCAN+rVV10 by independent particles, moved to HSE06's gap, without excitons, local fields, phonons or spin–orbit coupling", "program": "dft", "known_error": "In our tests on 54 crystals with direct gaps over 1.2 eV, it missed the refractive index measured below the gap by 3% on average, while Abbe numbers were about a quarter too high, and absorption near the edge was often only half the measured."}, "notes": ["Local fields would lower the index and the absorption most for light polarised perpendicular to its layers. In our tests on four layered semiconductors, that index less the one within the layers was 0.2 to 0.6 too high, so a large birefringence may be half the real one, and a small one many times too small or of the wrong sign. If p, d or f levels of Tl and Bi form a band edge, spin–orbit coupling mixes them, which can brighten a weak or forbidden transition, though not one that parity forbids, and can shrink the spread between polarisations.", "The onsets share the error of HSE06's gap. In our tests on ten halides of Tl or Pb, HSE06 without spin–orbit coupling missed the measured gap by 0.3 eV on average, either way.", "In our tests on five halides of Tl or Pb, HSE06's gap with the coupling was 0.4 to 1.0 eV narrower than the measured one.", "Coordinates of k are in the reciprocal axes of the conventional cell.", "The remaining notes are on the crystal's structure and ground state.", "Without spin–orbit coupling, the gap in r²SCAN+rVV10 of a compound of Pb, Bi or Po can be far wider than the real one, as it is in PbTe and Bi₂Te₃.", "With spin–orbit coupling a gap in r²SCAN+rVV10 is usually too narrow, so it needn't be nearer the real one than the gap without."], "caution": "Some of these results are doubtful; see the notes after them.", "structure": {"cell": {"a": 19.53, "b": 5.357, "c": 7.191, "beta": 103.87}, "sites": [["Tl", "4i", 0.2983, 0, 0.7816], ["Tl", "4i", 0.4166, 0, 0.3668], ["Bi", "2a", 0, 0, 0], ["Cl", "2b", 0, 0.5, 0], ["Cl", "4i", 0.0765, 0, 0.3634], ["Cl", "4i", 0.124, 0, 0.8915], ["Cl", "4i", 0.2719, 0, 0.3449]], "relaxed_in": "r²SCAN+rVV10", "starting_structure": "a calculated one from the Alexandria database"}, "values": {"refractive_index_at_long_wavelengths": 2.14, "electronic_permittivity": 4.58, "refractive_index_at_589_nm": 2.26, "refractive_index_at_589_nm_by_polarisation": {"at 19° from c": 2.17, "at 33° from a": 2.25, "along b": 2.36}, "birefringence_at_long_wavelengths": 0.108, "birefringence_at_589_nm": 0.189, "abbe_number": null, "onset_of_direct_absorption_at_1_per_μm_eV": 2.82, "onset_above_band_gap_eV": 0.34, "onset_of_direct_absorption_at_10_per_μm_eV": 2.9, "direct_absorption_at_589_nm_per_μm": 0, "efficiency_of_an_ideal_solar_cell_0.5_μm_thick_by_direct_absorption_percent": 7.6}, "ground_state": {"method": "r²SCAN+rVV10", "program": "dft", "energy_above_hull_meV_per_atom": 64, "magnetic_order": "none"}, "notes_on_the_results": {"notes": ["Every transition is moved up by 0.39 eV, which makes the least direct gap 2.51 eV, as in HSE06. The band gap in HSE06 is 2.48 eV, and without phonons nothing is absorbed between the two.", "The transition across r²SCAN+rVV10's least direct gap, at a point near k = (0, 0.5, 0), is weak: its Kane energy 2|p|²/m is 0.06 eV, as a mean over polarisations. The first transition at that point whose mean Kane energy is 1 eV or more lies 0.45 eV higher.", "Direct absorption that is under 1 per μm, but can still matter in a thick piece, begins at the least direct gap of 2.51 eV.", "Some polarisation reaches 1 per μm at 2.80 eV, and at 3.79 eV all of them do, a spread of 0.99 eV. The first polarisation lies along b and the last at 26° from a, 90° apart.", "Up to 10 eV, the mean ε₂, smoothed by 0.1 eV, has peaks of 1.6 at 3.0 eV and 8.1 at 6.0 eV.", "The mean index rises by 0.1373 from 656 to 486 nm, for an Abbe number of 9.2, which doesn't count, since the crystal absorbs at or near those wavelengths.", "Sunlight (AM1.5G) offers 6.4 mA/cm² above the band gap of 2.48 eV, of which a film 500 nm thick on a mirror, with no reflection at its front, absorbs 3.8. With only the radiative loss of a perfect absorber with that gap, a film's efficiency would be 7.6%.", "Spin–orbit coupling, which is left out, narrows the least direct gap by 0.53 eV, and may move the onsets by as much. The absorption at 589 nm could then be much stronger. A solar cell's efficiency could be far from this one."]}, "run_times": {"this_property": ["HSE06 single point with band energies (12 atoms, 36 k-points, bands at 7 k-points): 14 s on 16 vCPUs (AMD EPYC).", "r²SCAN+rVV10 single point with independent-particle optics (12 atoms, 48 k-points, 122 bands, k·p interpolation between the k-points): 39 s on 4 vCPUs (AMD EPYC).", "r²SCAN+rVV10 single point with independent-particle optics (12 atoms, 48 k-points, 1 k-point for the optics, 24 empty bands): 27 s on 4 vCPUs (AMD EPYC).", "Together these used 8.1 vCPU-minutes."]}}